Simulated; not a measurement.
{"formula": "ScAuGa5", "space_group": "P4/mmm", "property": "plasma frequency and Fermi velocity", "method": {"name": "r²SCAN", "program": "The DFT code and BoltzTraP2 26.3.1", "known_error": "In our tests on 28 metals, its plasma frequencies missed the measured ones by 13% in the median and were mostly too high, most of all in the magnets Fe and FeSn, at 1.7 and 2.6 times the measured."}, "notes": ["BoltzTraP2 interpolated the bands from 990 irreducible k-points. The sums over the Fermi surface are at 300 K, without spin–orbit coupling. The plasma frequency is Drude's, unscreened. All electrons are taken to have one mean free path λ, which isn't calculated. Correlations that make electrons heavier are left out."], "structure": {"cell": {"a": 4.345, "c": 6.699}, "sites": [["Sc", "1a", 0, 0, 0], ["Au", "1b", 0, 0, 0.5], ["Ga", "1c", 0.5, 0.5, 0], ["Ga", "4i", 0, 0.5, 0.2786]], "relaxed_in": "r²SCAN", "starting_structure": "a calculated one from the Alexandria database"}, "values": {"plasma_frequency_eV": 5.97, "rms_fermi_velocity_1e5_m_per_s": 8.74, "resistivity_times_mean_free_path_1e-16_ohm_m2": 12.8, "lowest_plasma_frequency_eV": 4.48, "highest_plasma_frequency_eV": 6.59, "resistivity_times_mean_free_path_along_best_axis_1e-16_ohm_m2": 10.7, "resistivity_times_mean_free_path_along_worst_axis_1e-16_ohm_m2": 21.2}, "ground_state": {"method": "r²SCAN", "program": "dft", "energy_above_hull_meV_per_atom": 94, "magnetic_order": "none"}, "notes_on_the_results": {"notes": ["The plasma frequency is 6.59 eV in the ab plane and 4.48 along c, with a root mean square of 5.97. On their own k-mesh, these sums have 0.32 states per eV and atom at the Fermi level.", "The resistivity times λ is 10.7 × 10⁻¹⁶ Ω m² in the ab plane and 21.2 along c, with a harmonic mean of 12.8."]}, "run_times": {"this_property": ["r²SCAN single point with band energies, 2 runs (7 atoms, 384 k-points): 9 s (bands at 165 k-points) and 13 s (bands at 72 k-points) on 4 vCPUs.", "r²SCAN single point with band energies, 5 runs (7 atoms, 384 k-points): from 7 s (bands at 320 k-points) to 11 s (bands at 990 k-points) on 16 vCPUs (AMD EPYC), summing to 42 s.", "BoltzTraP2, band interpolation and Boltzmann transport, 4 runs (7 atoms, 4 bands): from 10 s (72 irreducible k-points) to 17 s (990 irreducible k-points) on 4 vCPUs (AMD EPYC), summing to 51 s.", "Together these used 16 vCPU-minutes."]}}